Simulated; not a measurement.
{"formula": "La2MgCo", "space_group": "P4/mmm", "property": "orbital make-up of the electronic states", "method": {"name": "r²SCAN, with Löwdin's projections of the states", "program": "our DFT code", "known_error": "In our tests on 61 crystals, our DFT code and VASP agreed within 0.05 eV on a centre and 1 point on a share nine times in ten, but another choice of orbitals often changes a share by 10 to 60% of itself, and typically moves a centre by 0.1 eV, or by 0.3 for an early metal's d and 0.7 for a metal's p."}, "notes": ["Our DFT code projects the states on free atoms' orbitals, made orthogonal by Löwdin's method, and our own script averages over energy, so counts and shares are approximate.", "A shell's centre is the mean energy of the middle 80% of its filled states, over all its element's atoms, and its marks are the means around their 10% and 90% points. Its count includes its share of the bonds, so a formally empty shell has one too.", "Energies are from the Fermi level, and states are counted down to −12 eV, or −17 for La 5d. A shell may have gaps between its marks, so its centre is a mean and needn't be a level. Weight in a distant band can pull a mark far out, and the centre too.", "Densities of states are of both spins, and are converged to about 5%, except beside narrow peaks and in dips. Those at the Fermi level are averaged over about 0.1 eV, so beside a steep edge they take in its tail.", "The rest of the states lies in shells that aren't named, such as most elements' outer s, or in no orbital, as between the atoms. Most metals' empty p shells aren't projected on, so their neighbours' counts and shares take in part of that weight.", "The d shell of La is wide enough to take in part of the neighbours' states, so its weight in the filled states and at the Fermi level can be too high.", "The f shell of La is empty in the free atom, so its count is mixed in from other states, and its weight in the filled states and at the Fermi level depends much on the projection.", "The remaining notes are on the crystal's structure and ground state.", "r²SCAN puts the magnetic metals Cr, Fe and Co too low in energy beside many of their compounds, so one that has been made can seem unstable, most of all where that element is among its competing phases.", "r²SCAN can give a metal moments that are too large, or that the real one lacks, and can choose the wrong order."], "structure": {"cell": {"a": 3.598, "c": 8.467}, "sites": [["La", "2g", 0, 0, 0.2965], ["Mg", "1c", 0.5, 0.5, 0], ["Co", "1d", 0.5, 0.5, 0.5]], "relaxed_in": "r²SCAN", "starting_structure": "a calculated one from the Alexandria database"}, "values": {"filled_shells": {"La 5d": {"electrons_per_atom": 2.6, "centre_eV": -1.61, "lower_mark_eV": -3.2, "upper_mark_eV": -0.3}, "La 4f": {"electrons_per_atom": 0.2, "centre_eV": -1.1, "lower_mark_eV": -2.6, "upper_mark_eV": -0.2}, "Co 3d": {"electrons_per_atom": 7.7, "centre_eV": -2.0, "lower_mark_eV": -3.1, "upper_mark_eV": -1.0}}, "states_at_the_fermi_level_per_eV_per_atom": 0.64, "mean_states_per_eV_per_atom_in_ranges_from_the_fermi_level": {"−1.5 to 0 eV": 1.09, "−0.3 to 0 eV": 0.71, "0 to 0.3 eV": 0.68, "0 to 1.5 eV": 1.1}, "shares_at_the_fermi_level_percent": {"La 5d": 56, "Co 3d": 11, "La 4f": 8, "the rest": 26}, "states_at_the_fermi_level_per_eV_per_atom_of_its_element": {"La 5d": 0.71, "La 4f": 0.098, "Co 3d": 0.28}}, "ground_state": {"method": "r²SCAN", "program": "our DFT code", "energy_above_hull_meV_per_atom": 53, "magnetic_order": "ferromagnetic"}, "notes_on_the_results": {"notes": ["Within 1.5 eV of the Fermi level the density of states, per eV and atom and averaged over about 0.1 eV, is highest (1.95) at −1.30 eV. It stays above half of that from −1.78 to −0.98 eV, which reaches beyond those 1.5 eV. Within 1.5 eV of the Fermi level it is lowest (0.62) at +0.05 eV."]}, "run_times": {"this_property": ["Our DFT code, r²SCAN single point with density of states (4 atoms, 500 k-points, 2,592-point k-mesh for the density of states, spin-polarised): 25 s on 16 vCPUs (Intel Xeon)."]}}